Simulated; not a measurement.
{"step": "Ru(Cp)* → Ru* + (Cp)*", "abbreviations": {"Cp": "cyclopentadienyl, C5H5"}, "face": "RuAl(100)", "about": "Part of a network of reactions for the thermal atomic layer deposition of RuAl on itself. The slab was cut from the crystal at rev-vdW-DF2's lattice (a = 2.993 Å), and is 8.8 Å thick, with its lowest 57% of atoms held and Al outermost. In rev-vdW-DF2 it had the lowest surface energy of 8 endings of 5 low-index faces that aren't polar, each in its smallest cell, at chemical potentials midway between those of the film's equilibria with its two neighbouring solids. In rev-vdW-DF2's tests of this slab with Cl, CO and an adatom, a finer k-mesh than the energies' moved an energy of adsorption by up to 0.02 eV (0.9%), a wider cell (where the site was the same) by 0.02 eV (0.9%), and more held layers by 0.02 eV (1.2%), where the percentages are of those energies' mean size.", "method": "Plane-wave PAW DFT in our DFT code. rev-vdW-DF2 made the structures and vibrations, from starts that learned potentials proposed, and r²SCAN+rVV10, optB88-vdW and RPBE are single points on those structures. optB88-vdW is close kin to rev-vdW-DF2, so their agreement shows little, and RPBE has no dispersion, so it binds large fragments too weakly. A star marks what is adsorbed. Each fragment is alone in its cell on a clean face, where a film that grows is crowded and rough. Energies are electronic, with no zero-point energy unless they say so. The slab is Al48Ru36, with its lowest 48 atoms held, in a cell of 1.07 nm² by 25 Å, with a dipole correction. Its k-mesh is 2×2 shifted for structures and 3×3 for energies, which are extrapolated from a Gaussian smearing of 0.2 eV. Each energy had a search for lower electronic states. rev-vdW-DF2's also tested for a magnet, and the other methods have spin only where it found one. Wavenumbers are with the slab held still, so by the reduced mass the stretch of a bond to one of its atoms is too low, by up to about half where that atom is much the lighter. Reactants and products are each at their lowest found, and apart, from runs that aren't among those timed here. Atoms count as bonded within 1.22 times the sum of their covalent radii plus 0.1 Å, and hollows of different stacking aren't told apart.", "search": "The learned potential PET-MAD began 32 scans, and refined the lowest. Another learned potential climbed from 32 copies of the lowest tops. DFT tried 1 of the lowest paths, and a lower one may exist. Moves between sites and conformers are taken to be faster than the step. One calculator jumped between all these structures, which is the likely cause of any warning on its trajectory's energy.", "known_errors": ["Against 15 barriers of small molecules on Ru, Rh, Ir and NiAl, derived from measurements (three are those of functionals that match molecular beams, one of them RPBE), the mean absolute error was 0.41 eV (46% of the mean size) in rev-vdW-DF2, 0.50 (55%) in r²SCAN+rVV10, 0.35 (39%) in optB88-vdW and 0.16 (18%) in RPBE. On average rev-vdW-DF2 put the 7 from the gas 0.56 eV (77%) too low, the 5 splittings on the surface 0.29 eV (31%) too low and the 3 recombinations 0.28 eV (22%) too high. In rev-vdW-DF2, 29 differences between them of over 0.2 eV (0.87 on average) were 58% off, and 86% had the right sign. So rev-vdW-DF2 missed our pass mark (0.2 eV and 25%, with differences under 50% off and 85% right in sign). RPBE met it. Trends between faces are barely tested. No measured case had a halogen, a precursor or a large ligand, or was on Mo or a silicide.", "In all 26 whole reactions that were checked against tabulated enthalpies (of metal halides, carbonyls and RuO₄), all four methods put the way from the gaseous precursor to the film too far uphill, by a mean 1.6 to 1.9 eV a molecule (47% to 57% of the mean size). Their spread doesn't show this error, and how it's shared among the steps is unknown.", "A random 162 steps were searched again on PET-MAD alone, about three times as hard and from another seed. In rev-vdW-DF2 its top was over 0.1 eV lower (about 14% of a typical barrier) in 24, and that much higher in 11. Only 10 of the lower ones were converged saddles that lead to the products, and those were at most 0.5 eV lower.", "As a test of the program alone, VASP made r²SCAN+rVV10 single points on the same structures for 1099 steps of smaller fragments without spin. Its barriers differed from our DFT code's by a mean 0.004 eV (0.6% of their mean size), and by at most 0.03."], "outcome": "On the lowest proposed path DFT found no saddle, and its products relaxed straight back to the reactants. The path may rise further, so the barrier is a lower bound for it. The top is no stationary point: DFT relaxed it with its reacting coordinates held where PET-MAD's path was highest, and with springs on any other bond within the adsorbate that was about to part.", "top_above_the_reactants_eV": {"r²SCAN+rVV10": 1.6, "optB88-vdW": 1.29, "RPBE": 1.42}, "reaction_energy_eV": {"rev-vdW-DF2": 1.48, "r²SCAN+rVV10": 1.77, "optB88-vdW": 1.34, "RPBE": 1.42, "range": "0.43 eV, 29% of their mean size (0.43 eV without RPBE)", "signs": "agree"}, "rates": {"about": "By transition-state theory, at kT/h over the highest in free energy of the top and the two sides, with no tunnelling, diffusion or count of equivalent paths. Where two fragments meet, a constant is per site, and is to be multiplied by both coverages. The adsorbate's atoms vibrate harmonically on a rigid slab, with imaginary modes and those under 50 cm⁻¹ raised to that, which understates the entropy of what is loosely bound.", "°C": [200, 300, 400], "forward": {"rev-vdW-DF2_zero_point_change_to_the_top_eV": -0.07, "rev-vdW-DF2_prefactor_over_the_top_at_300_°C_per_s": "3.5e+12", "log10_rate_constant_per_s": {"rev-vdW-DF2": [-2.0, 0.8, 2.7], "r²SCAN+rVV10": [-5.0, -1.7, 0.7], "optB88-vdW": [-0.5, 1.8, 3.5], "RPBE": [-1.9, 0.7, 2.5], "range": [4.5, 3.5, 2.8], "range_without_RPBE": [4.5, 3.5, 2.8]}}, "backward": {"rev-vdW-DF2_zero_point_change_to_the_top_eV": -0.04, "rev-vdW-DF2_prefactor_over_the_top_at_300_°C_per_s": "1.2e+12", "log10_rate_constant_per_s": {"rev-vdW-DF2": [13.0, 13.1, 13.0], "r²SCAN+rVV10": [13.0, 13.1, 13.1], "optB88-vdW": [13.0, 12.9, 12.7], "RPBE": [12.5, 12.4, 12.4], "range": [0.5, 0.7, 0.7], "range_without_RPBE": [0.0, 0.2, 0.4]}}}, "in_rev-vdW-DF2": {"apart": {"Ru(Cp)*": "Ru to 4 Al and 1 Ru", "Ru*": "Ru to 4 Al and 1 Ru", "(Cp)*": "C to 1 Al"}, "along_the_path": {"before": {"eV_against_the_top_on_the_structures_mesh": -0.13, "parting_Ru1–C10_Å": 2.23, "bonded": "Ru to 4 Al and 1 Ru; C to 1 Al"}, "top": {"eV_against_the_top_on_the_structures_mesh": 0.0, "parting_Ru1–C10_Å": 2.14, "bonded": "Ru to 4 Al and 1 Ru"}}, "at_the_top": {"bonds_to_the_slab_Å": {"Ru1–Al(s)": [2.45, 2.45, 2.48, 2.49], "Ru1–Ru(s)": [2.95]}, "own_bonds_Å": {"C2–C4": 1.4, "C4–C6": 1.42, "C6–C8": 1.42, "Ru1–C10": 2.14, "C2–C10": 1.44, "C8–C10": 1.45}, "bader_charge_e": -2.27, "bader_charges_e": {"Ru1": -1.7, "C2": -0.09, "C4": -0.09, "C6": -0.16, "C8": -0.14, "C10": -0.17}, "work_function_eV": {"clean": 3.36, "with_it": 3.88}, "d_band_centre_of_the_bonded_atoms_when_clean_eV": -1.24, "largest_move_of_a_slab_atom_Å": 0.16, "wavenumbers_cm-1": "34 52 79 113 134 153 163 182 316 575 588 663 686 701 770 801 820 838 958 970 1020 1035 1083 1217 1301 1326 1386 1397 2914 3050 3079 3115 3125", "structure_Å": "Ru1 0.00 0.00 1.53; C2 2.38 -0.48 3.19; H3 2.79 0.50 3.45; C4 3.12 -1.63 2.88; H5 4.20 -1.70 2.87; C6 2.21 -2.72 2.71; H7 2.48 -3.78 2.66; C8 0.89 -2.24 2.91; H9 0.01 -2.85 3.05; C10 0.98 -0.83 3.24; H11 0.23 -0.30 3.86; Ru(s) -0.02 0.02 -1.42; Al(s) -0.39 2.03 0.14; Al(s) 1.97 0.40 0.13; Al(s) -2.01 -0.41 0.13; Al(s) 0.40 -1.98 0.15"}}, "notes": ["In rev-vdW-DF2, r²SCAN+rVV10, optB88-vdW the top lies below the reactants or the products, so the barrier is only the rise to the higher of those."], "run_times": ["a search for a fragment's poses with the learned potential PET-MAD (95 atoms): 615 s on 16 vCPUs (AMD EPYC).", "a search for a step's saddles with the learned potential PET-MAD (95 atoms): 1,964 s on 16 vCPUs (AMD EPYC).", "rev-vdW-DF2 search for a saddle and its ends in our DFT code, with the learned potential PET-MAD choosing the steps (95 atoms): 2,620 s on 16 vCPUs (AMD EPYC).", "rev-vdW-DF2 relaxation of a slab in our DFT code (84 atoms): 28 s on 16 vCPUs (AMD EPYC).", "rev-vdW-DF2 single point on a slab in our DFT code, with a search for lower electronic states, 3 runs (84 to 95 atoms): 19 to 364 s each on 16 vCPUs (AMD EPYC).", "r²SCAN+rVV10 single point on a slab in our DFT code, with a search for lower electronic states, 2 runs (84 to 95 atoms): 89 to 189 s each on 16 vCPUs (AMD EPYC).", "optB88-vdW single point on a slab in our DFT code, with a search for lower electronic states, 2 runs (84 to 95 atoms): 42 to 62 s each on 16 vCPUs (AMD EPYC).", "RPBE single point on a slab in our DFT code, with a search for lower electronic states, 2 runs (84 to 95 atoms): 21 to 47 s each on 16 vCPUs (AMD EPYC).", "searches for saddles and their ends with a learned potential, and not DFT (95 atoms): 25 s on one shared H100.", "rev-vdW-DF2 force constants of an adsorbate by finite differences in our DFT code, 2 runs (95 atoms): 562 to 654 s each on 16 vCPUs (AMD EPYC)."]}